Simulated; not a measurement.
{"formula": "Tl2USnSe4", "space_group": "P2/m", "property": "effective masses", "method": {"name": "r²SCAN+rVV10 without spin–orbit coupling or phonons, as the bare bands' conductivity masses, averaged over each edge's carriers at 300 K", "program": "The DFT code and BoltzTraP2 26.3.1", "known_error": "We have no test on magnets or on f bands, whose masses depend strongly on the functional."}, "notes": ["A carrier's mass is the harmonic mean over directions.", "The distance to the next band is the least at one k-point, among the states within 0.1 eV of the edge.", "A density-of-states mass is that of one band with both spins which would hold as many carriers.", "The moments are held in their order, which a real crystal may have lost at 300 K. Another order, even of nearly the same energy, can halve or double a heavy mass.", "In reality an actinide's 5f bands are much changed by spin–orbit coupling and by correlation, which are left out, so the figures for any edge that is made of them are only a rough guide.", "Coordinates of k are in the reciprocal axes of the conventional cell.", "The remaining notes are on the crystal's structure and ground state.", "A partly filled 5f shell has several states in r²SCAN, and a calculation can end in one that is up to 0.1 eV per atom above the lowest, with another gap and another ranking of the magnetic orders.", "The ground state's moments on uranium are the spins alone, without the orbital moments that spin–orbit coupling brings. The real moments on uranium, and their order, may be quite different, or they may vanish.", "r²SCAN puts the filled 5f levels of uranium too high and the empty ones too low, so the real gap may be much wider than r²SCAN's. The ground state leaves out spin–orbit coupling, which may narrow or close its gap.", "r²SCAN+rVV10 can choose the wrong magnetic order, or give one to a crystal that really has none."], "caution": "Some of these results are doubtful; see the notes after them.", "values": {"electron_mass_mₑ": 1.8, "electron_masses_by_direction_mₑ": {"at 8° from [10−1]": 0.82, "along b": 2.6, "at 4° from [101]": 11}, "electron_density_of_states_mass_mₑ": 1.7, "effective_density_of_conduction_states_at_300_K_per_cm3": 5.8e+19, "conduction_bottom_at": "zone-boundary point k = (0, 0.5, 0)", "distance_to_the_next_conduction_band_of_its_spin_eV": 0.14, "distance_to_the_conduction_bottom_of_the_other_spin_eV": 0.52, "hole_mass_mₑ": 0.5, "hole_masses_by_direction_mₑ": {"along b": 0.31, "at 13° from [101]": 0.41, "at 9° from [10−1]": 3.4}, "hole_density_of_states_mass_mₑ": 0.41, "effective_density_of_valence_states_at_300_K_per_cm3": 6.6e+18, "valence_top_at": "zone-boundary point k = (0.5, 0, −0.5)", "distance_to_the_next_valence_band_of_its_spin_eV": 0.06, "distance_to_the_valence_top_of_the_other_spin_eV": 0.09}, "structure": {"cell": {"a": 7.418, "b": 4.252, "c": 7.866, "beta": 107.58}, "sites": [["Tl", "1a", 0, 0, 0], ["Tl", "1e", 0.5, 0.5, 0], ["U", "1f", 0, 0.5, 0.5], ["Sn", "1g", 0.5, 0, 0.5], ["Se", "2m", 0.2255, 0, 0.7075], ["Se", "2n", 0.2455, 0.5, 0.2911]], "relaxed_in": "r²SCAN+rVV10", "starting_structure": "a calculated one from the Alexandria database"}, "ground_state": {"method": "r²SCAN+rVV10", "program": "dft", "energy_above_hull_meV_per_atom": 8, "magnetic_order": "ferromagnetic", "kind_of_order_is_decided_in_this_method": false}, "notes_on_the_results": {"notes": ["HSE06 puts the conduction bottom at zone-boundary point k = (0.5, 0.5, −0.5), so the electrons' masses may differ from these.", "The gap of these bands, 0.40 eV, is well under HSE06's, 1.07, so their edges may be other states than the real ones, or have other shapes.", "The remaining notes are on the crystal's structure and ground state.", "The magnetic order is undecided, since the states that were compared may fill their orbitals differently."]}, "run_times": {"this_property": ["r²SCAN+rVV10 single point with band energies, 5 runs (8 atoms, 168 k-points, spin-polarised): from 22 s (bands at 72 k-points) to 54 s (bands at 285 k-points) on 16 vCPUs (Intel Xeon), summing to 3.0 min.", "BoltzTraP2, band interpolation and Boltzmann transport (8 atoms, 6 bands, 572 irreducible k-points): 6 s on 4 vCPUs (AMD EPYC).", "Together these used 49 vCPU-minutes."]}}